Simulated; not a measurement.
{"formula": "La6NiAg", "space_group": "I4/mmm", "property": "Bader charges", "method": {"name": "r²SCAN, with Bader's analysis of the density", "program": "our DFT code", "known_error": "In our tests on over 100 crystals, our DFT code's and VASP's mean charges of an element differed by 0.01 e in the median, and by about 0.3 e at most, in perchlorates, where our DFT code's match a calculation with all the electrons."}, "notes": ["Sites are numbered by element in the order of the structure's list, and are given only where an element's atoms differ by 0.05 e or more.", "A Bader charge is not an oxidation state: in a salt it's usually smaller, and in an alloy it also counts how the atoms share the space.", "Our own script averages the atoms' charges, and gives any maximum of the density on a bond between two like atoms of a non-metal or metalloid to those atoms.", "Electrons between the atoms, as in an electride, count as an atom's unless the density has a maximum there.", "The remaining notes are on the crystal's structure and ground state.", "r²SCAN can give a metal moments that are too large, or that the real one lacks, and can choose the wrong order."], "values": {"mean_charges_e": {"La": 0.47, "Ni": -1.47, "Ag": -1.37}, "charges_of_unlike_sites_e": {"La1": -0.02, "La2": 0.72}, "mean_basin_volumes_Å3": {"La": 32.6, "Ni": 28.0, "Ag": 29.6}}, "structure": {"cell": {"a": 5.324, "c": 17.857}, "sites": [["La", "4e", 0, 0, 0.2504], ["La", "8g", 0, 0.5, 0.0994], ["Ni", "2a", 0, 0, 0], ["Ag", "2b", 0, 0, 0.5]], "relaxed_in": "r²SCAN", "starting_structure": "a calculated one from the Alexandria database"}, "ground_state": {"method": "r²SCAN", "program": "our DFT code", "energy_above_hull_meV_per_atom": 60, "magnetic_order": "antiferromagnetic"}, "notes_on_the_results": {"notes": ["The remaining notes are on the crystal's structure and ground state.", "The crystal's relaxation began in space group C2/m with 8 atoms in the primitive cell, and ended within 0.03 Å of the higher symmetry of space group I4/mmm."]}, "run_times": {"this_property": ["Our DFT code, r²SCAN single point with Bader charges (16 atoms, 196 k-points, spin-polarised): 77 s on 16 vCPUs (AMD EPYC)."]}}